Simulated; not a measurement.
{"formula": "Cd2FeGeO4", "space_group": "P1", "property": "relaxed structure and formation energy", "method": {"name": "r²SCAN+U (U = 2.5 eV on Fe)", "program": "dft", "known_error": "On oxides and halides with a U in our tests, it missed measured formation enthalpies by 0.03 eV per atom and volumes by 1% on average. Its competing phases and elements may have used any of our builds. Put on one zero, their energies agreed within 0.13 meV per atom in nine of ten, but about one magnetic run in fifty ended in another state."}, "notes": ["The hull is built from a list of measured and predicted phases of these elements, in the same method. Most of those were relaxed by a learned potential and then loosely by DFT, which in a few left the potential's cell as it was.", "The energies of the metals with a U, and of O₂, F₂ and Cl₂, each have a shift that is fitted to measured formation enthalpies.", "A label such as Cd1 counts that element's sites, in the structure's order.", "The formation energy is relative to hcp Cd, Fe's fitted energy, diamond Ge and O₂'s fitted energy.", "Our list of phases has no other structure of this formula, so none was compared.", "Its gap is called direct or indirect in the zone of the magnetic cell, which is twice as large as the crystal's primitive cell and folds its bands.", "In our tests on oxides, the gap in r²SCAN with a U missed measured ones by 0.5 eV on average, and was about as often too wide as too narrow.", "r²SCAN+U can choose the wrong magnetic order, or give one to a crystal that really has none."], "caution": "Some of these results are doubtful; see the notes after them.", "structure": {"cell": {"a": 5.121, "b": 5.21, "c": 5.386, "alpha": 64.24, "beta": 65.43, "gamma": 61.68}, "sites": [["Cd", "1a", 0, 0, 0], ["Cd", "1a", 0.213, 0.2182, 0.2254], ["Fe", "1a", 0.8024, 0.6492, 0.8142], ["Ge", "1a", 0.5069, 0.4673, 0.5311], ["O", "1a", 0.1727, 0.4789, 0.4968], ["O", "1a", 0.4034, 0.6246, 0.8064], ["O", "1a", 0.6597, 0.7136, 0.2064], ["O", "1a", 0.7823, 0.1005, 0.6288]], "relaxed_in": "r²SCAN+U (U = 2.5 eV on Fe)", "before_relaxation": {"source": "a calculated one from the Alexandria database", "space_group": "P1", "cell": {"a": 5.208, "b": 5.311, "c": 5.463, "alpha": 64.71, "beta": 65.26, "gamma": 62.04}, "sites": [["Cd", "1a", 0, 0, 0], ["Cd", "1a", 0.2056, 0.2214, 0.2276], ["Fe", "1a", 0.7865, 0.665, 0.8068], ["Ge", "1a", 0.5043, 0.4625, 0.5347], ["O", "1a", 0.1698, 0.4693, 0.51], ["O", "1a", 0.4041, 0.6171, 0.8113], ["O", "1a", 0.6633, 0.6984, 0.2097], ["O", "1a", 0.7782, 0.1001, 0.6324]]}}, "values": {"formation_energy_eV_per_atom": -1.317, "energy_above_hull_meV_per_atom": 158, "band_gap_eV": 1.22, "gap_is_direct": false, "least_direct_gap_eV": 1.55, "density_g_per_cm3": 6.31, "volume_Å3_per_atom": 13.73, "magnetic_order": "antiferromagnetic", "kind_of_order_is_decided_in_this_method": true, "net_moment_μB_per_formula_unit": 0.0, "dimensions_of_bonding": 3, "is_polar": true, "nearest_neighbours_Å": {"Ge–O": 1.76, "Fe–O": 2.05, "Cd–O": 2.29}, "neighbours": {"Cd1": "5 O (3 at 2.31 to 2.43 and 2 at 2.93 to 2.95 Å), 1 Cd at 2.73 Å and 1 Fe at 2.85 Å [2 more O at 3.29 to 3.36 Å]", "Cd2": "5 O at 2.29 to 2.79 Å and 1 Cd at 2.73 Å", "Fe": "4 O at 2.05 to 2.13 Å and 1 Cd at 2.85 Å [FeO₄, with angles of 88 to 147°]", "Ge": "4 O (1 at 1.76, 2 at 1.77 and 1 at 1.78 Å) [GeO₄ tetrahedron, angles 105 to 116°]", "O1": "1 Ge at 1.77 Å, 1 Fe at 2.08 Å and 3 Cd (1 at 2.29, 1 at 2.93 and 1 at 2.95 Å)", "O2 and O4": "1 Ge at 1.76 to 1.77 Å, 1 Fe at 2.09 to 2.13 Å and 2 Cd at 2.31 to 2.55 Å", "O3": "1 Ge at 1.78 Å, 1 Fe at 2.05 Å (Ge–O–Fe 123°) and 3 Cd (1 at 2.43, 1 at 2.55 and 1 at 2.79 Å)"}, "shortest_distances_of_other_pairs_Å": {"Fe–Ge": 3.11, "Cd–Ge": 3.15}, "lowest_mixture_of_other_formulas": [{"formula": "Cd2GeO4", "space_group": "Pnma", "share_of_atoms": 0.438, "formation_energy_eV_per_atom": -1.653, "structure_is_from": "the Materials Project"}, {"formula": "Fe2GeO4", "space_group": "Fd-3m", "share_of_atoms": 0.438, "formation_energy_eV_per_atom": -1.718, "structure_is_from": "the Materials Project"}, {"formula": "Cd", "share_of_atoms": 0.125}], "energy_above_that_mixture_meV_per_atom": 158}, "notes_on_the_results": {"notes": ["DFT reaches this structure both by itself and after a learned potential has taken the relaxation's first steps. No distortion of lower symmetry was looked for, except any that an order of spins or orbitals brings, so the crystal may be unstable against one.", "Through its 5 O, Cd1 shares a face with 1 Cd, edges with 1 Cd and 1 Fe, and corners with 3 Cd (Cd–O–Cd 87 to 147°), 3 Fe and 5 Ge. Through its 5 O, Cd2 shares a face with 1 Cd, edges with 1 Cd and 1 Ge, and corners with 3 Cd (Cd–O–Cd 87 to 166°), 5 Fe and 3 Ge. Through its 4 O, Fe shares an edge with 1 Cd, and corners with 8 Cd and 4 Ge. Through its 4 O, Ge shares an edge with 1 Cd, and corners with 8 Cd and 4 Fe.", "Occupations of the d shells' natural orbitals, out of 1 for each spin, with U = 2.5 eV on Fe: Fe, majority 1.00 × 3, 0.99 × 2 and minority 0.98, 0.15, 0.07, 0.05, 0.04.", "The electrons with a U may settle in several states, and this is the lowest that a search found in this cell."]}, "run_times": {"relaxation_and_ground_state": ["The learned potential PET-OMat, first guess at the structure, which DFT may not use (8 atoms): 9 s on 4 vCPUs (AMD EPYC).", "r²SCAN+U single point, 19 runs: from 11 s (8 atoms, 100 k-points, light settings) to 47 s (8 atoms, 100 k-points, spin-polarised) on 4 vCPUs, summing to 9.0 min.", "r²SCAN+U single point, 2 runs (spin-polarised): 37 s (16 atoms, 196 k-points) and 39 s (8 atoms, 392 k-points) on 16 vCPUs (AMD EPYC).", "r²SCAN+U search for the lowest filling of the orbitals, 3 runs (spin-polarised, light settings): from 15 s (16 atoms, 18 k-points) to 21 s (8 atoms, 3×3×3 k-mesh) on 4 vCPUs, summing to 57 s.", "r²SCAN+U relaxation, 3 runs (8 atoms, spin-polarised): from 12 s (100 k-points, 2 steps) to 41 s (80 k-points, 12 steps) on 16 vCPUs (AMD EPYC), summing to 69 s.", "r²SCAN+U single point with band energies, 3 runs (16 atoms, 196 k-points, spin-polarised): from 29 s (bands at 15 k-points) to 56 s (bands at 22 k-points) on 16 vCPUs (AMD EPYC), summing to 2.2 min.", "Together these used 1.9 vCPU-hours."]}}